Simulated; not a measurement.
{"formula": "RuPd2In3", "space_group": "P4/mmm", "property": "electric field gradients and quadrupole couplings", "method": {"name": "r²SCAN", "program": "our DFT code", "known_error": "In our tests on 74 crystals, 83 quadrupole couplings of various elements lay typically 10% from the measured ones, and within 25% four times in five, though small ones can be far off."}, "notes": ["The gradients are for atoms at rest. Vzz is the tensor's principal value of largest size. A coupling is the size of eQVzz/h, for the isotope's tabulated quadrupole moment Q (Stone, IAEA, INDC(NDS)-0833, 2021). A site's number counts its element's sites in the structure's order.", "Spin–orbit coupling is left out, which can move the gradients at and beside In. In our tests it moved some heavy elements' by next to nothing, and Bi's in Bi₂Se₃ by over half.", "The gradient at Pd is what is left of large parts that cancel. In our repeats of gradients over 0.3 × 10²¹ V/m² that passed our other checks, our DFT code's and VASP's sizes differed by over a quarter at 3 of 36 sites of Pd and 12 of 55 of Pt."], "caution": "Some of these results are doubtful; see the notes after them.", "structure": {"cell": {"a": 3.207, "c": 9.959}, "sites": [["Ru", "1a", 0, 0, 0], ["Pd", "2g", 0, 0, 0.3293], ["In", "1d", 0.5, 0.5, 0.5], ["In", "2h", 0.5, 0.5, 0.159]], "relaxed_in": "r²SCAN", "starting_structure": "a calculated one from the Alexandria database"}, "values": {"sites": {"Ru": {"Vzz_1e21_V_per_m2": 2.73, "asymmetry": 0.0, "isotope": "101Ru", "quadrupole_coupling_size_MHz": 30.4, "highest_NQR_line_MHz": 9.11}, "Pd": {"Vzz_1e21_V_per_m2": -1.25, "asymmetry": 0.0, "isotope": "105Pd", "quadrupole_coupling_size_MHz": 20.0, "highest_NQR_line_MHz": 6.0}, "In1": {"Vzz_1e21_V_per_m2": -3.34, "asymmetry": 0.0, "Vzz_axis": "along c", "isotope": "115In", "quadrupole_coupling_size_MHz": 62.3, "highest_NQR_line_MHz": 10.4}, "In2": {"Vzz_1e21_V_per_m2": 2.29, "asymmetry": 0.0, "Vzz_axis": "along c", "isotope": "115In", "quadrupole_coupling_size_MHz": 42.8, "highest_NQR_line_MHz": 7.13}}}, "ground_state": {"method": "r²SCAN", "program": "our DFT code", "energy_above_hull_meV_per_atom": 71, "magnetic_order": "none"}, "notes_on_the_results": {"notes": ["By Löwdin's projections, In1's p orbital along the axis of Vzz holds 0.76 electrons, and the two across it 0.70 each on average; In2's p orbital along the axis of Vzz holds 0.69 electrons, and the two across it 0.71 each on average. These counts move charge from anions to cations, so they compare only between sites with like neighbours, and to about 0.03 electron. In our tests an imbalance of under 0.2 electron followed the gradient poorly.", "At Ru and Pd, a coarser mesh of k-points may change the gradient by up to a quarter, or by 0.04 × 10²¹ V/m² where it is small."]}, "run_times": {"this_property": ["Our DFT code, r²SCAN single point with electric field gradients (6 atoms, 3,888 k-points): 6 s on 16 vCPUs (AMD EPYC).", "Our DFT code, r²SCAN single point with electric field gradients (6 atoms, 1,800 k-points): 40 s on 4 vCPUs (Intel Xeon).", "Our DFT code, r²SCAN single point (6 atoms, 864 k-points): 19 s on 4 vCPUs (Intel Xeon).", "Together these used 5.5 vCPU-minutes."]}}